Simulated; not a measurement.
{"material": "Ti₅Ge₃ on ZnTe(001)", "family": "semiconductors under one contact", "design": {"semiconductor": "ZnTe", "face": "(001)", "contact": "Ti5Ge3"}, "name": "Ti₅Ge₃ on ZnTe(001)", "semiconductor": "ZnTe", "semiconductor_face": "(001)", "contact": "Ti5Ge3", "contact_structure": "Mn₅Si₃ type", "contact_space_group": "P6_3/mcm", "spin": "none, so any magnetic order is left out", "terminating_element": null, "segregated_element": null, "method": "Periodic cells of alternating semiconductor and contact, each with two interfaces and its own orientation of the contact, which takes the strain. The learned potential PET-MAD chose each cell's endings and arrangement. Our DFT code then relaxed all but the semiconductor's middle in r²SCAN (PAW, 480 eV). A barrier joins r²SCAN's Fermi level to the bulk's HSE06 band edges through the electrostatic potential in that middle, with spin–orbit coupling in the valence edge. It and the interface energy are means of the cell's two interfaces. The interface energy is against the bulk semiconductor and the strained contact, whose strain energy is the learned potential's, at the chemical potentials given, which are in the middle of any range that is left free, and against the pure element for any added atoms. That with no reservoir has each cell at the potentials that favour it least, of those that the two crystals allow. A relaxation has settled once its forces are under 0.12 eV/Å and the next step promises under 0.03 eV, or once they are under 0.35 eV/Å and two steps have gained under 0.03 eV.", "check_against_measurements": {"summary": "The calculated electron barriers were compared with 84 published values, for cleanly laid metals and a few silicides on 16 semiconductors, and their difference between two semiconductors under one contact was 0.42 eV off (root mean square), or 0.38 eV without two partly finished cases. Diamond, SiC, GaN and ZnO were then set aside, as their barriers had been 0.6 to 1.2 eV off in separate checks of changing the contact, and on the other eleven it was 0.30 eV off, against 0.58 eV for predicting none, with barriers that were 0.16 eV too low on average, and nearly 0.4 eV on ZnS, ZnTe and CdTe. The difference between two contacts on one III–V crystal was worse than predicting none, and so was that between two nitrides or other such compounds on Si or Ge. On Ge, counting a later comparison, six of the seven contacts that were calculated under 0.35 eV measure 0.49 to 0.60. The ordered alloys, InAs, GaSb, AlSb, AlP, BP, BAs, BeTe, CdSe, the polar faces of CdS, compound contacts on any of these but Si and Ge, hole barriers, interface energies and the effect of changing the face are unchecked.", "properties": {"electron barrier": {"bar": "missed, with an error in a change of 0.42 eV, against a bar of 0.40 and 1.50 for predicting no change, once two partly finished cases are counted", "least_change_taken_as_resolved": "0.45 eV"}}, "failed": {"a barrier's change between two contacts on one III–V crystal": "an error in a change of 0.22 eV, against a bar of 0.40 and 0.17 for predicting no change", "a barrier's change between two nitrides or other such compounds on Si or Ge": "an error in a change of 0.36 eV, against a bar of 0.40 and 0.26 for predicting no change"}}, "notes": ["every interface is clean and at 0 K; the search lets the outer 3 to 4 Å of each crystal mix, which for a reactive metal can take up most or all of the contact, as that may be only 11 Å thick", "the search is short and can miss the lowest arrangement, and the barriers have no image lowering or band bending", "the k-mesh is shifted to leave out the zone's centre, so states at a band's very edge aren't sampled; a negative barrier means that the Fermi level lies in the band, and its size is rough", "VASP supplied the band edges' small steps from the k-mesh to the true extrema, and the spin–orbit shift"], "caution": "Some of these results are doubtful; see the notes after them.", "electron_barrier_eV": 1.26, "hole_barrier_eV": 0.7, "hse06_band_gap_eV": 1.96, "interface_energy_J_per_m2": 0.84, "interface_energy_with_no_reservoir_J_per_m2": 1.62, "values_are": "means over the cells", "cells_without_a_result": 0, "barrier_standard_error_eV": 0.2, "barrier_standard_error_is": "from the difference between a cell's two interfaces", "chemical_potentials_against_the_elements_eV": {"Zn": -0.57, "Te": -0.57, "Ti": -0.61, "Ge": -1.01}, "cells": [{"contact_face": "(11-21)", "contact_strains_percent": [6.5, 4.6], "area_angstrom2": 93.5, "formula": "Ge24Te41Ti45Zn35", "electron_barrier_eV": 1.26, "hole_barrier_eV": 0.7, "interface_energy_J_per_m2": 0.75, "rough_electron_barriers_at_the_semiconductors_upper_and_lower_faces_from_the_field_in_its_middle_eV": [1.69, 0.82], "depth_of_the_deepest_atom_whose_bonding_differs_from_the_bulks_angstrom": 4.6, "k_mesh": [4, 4, 1], "largest_force_eV_per_angstrom": 0.071, "relaxation_settled": true, "thickest_mixed_layer_angstrom": 1.1, "contact_atoms": 69, "contact_atoms_over_3.6_angstrom_from_the_semiconductors": 42, "structure_from_the_learned_potential": {"lattice_angstrom": [[4.324, 8.647, 0.0], [-8.647, 4.324, 0.0], [1.263, 2.065, 36.46]], "species": ["Ti", "Ti", "Ti", "Ti", "Ti", "Ti", "Ti", "Ge", "Ge", "Ge", "Ti", "Ge", "Ti", "Ge", "Ge", "Ti", "Ti", "Ti", "Ti", "Ti", "Ti", "Ti", "Te", "Te", "Te", "Te", "Te", "Te", "Zn", "Zn", "Zn", "Zn", "Zn", "Te", "Te", "Te", "Te", "Te", "Zn", "Zn", "Zn", "Zn", "Zn", "Te", "Te", "Te", "Te", "Te", "Zn", "Zn", "Zn", "Zn", "Zn", "Te", "Te", "Te", "Te", "Te", "Zn", "Zn", "Zn", "Zn", "Zn", "Te", "Te", "Te", "Te", "Te", "Zn", "Zn", "Zn", "Zn", "Zn", "Te", "Te", "Te", "Te", "Te", "Zn", "Zn", "Zn", "Zn", "Zn", "Te", "Te", "Te", "Te", "Te", "Zn", "Zn", "Zn", "Zn", "Te", "Te", "Te", "Te", "Te", "Ti", "Ti", "Ti", "Ti", "Ti", "Zn", "Ge", "Ge", "Ti", "Ti", "Ti", "Ge", "Ge", "Ge", "Ge", "Ti", "Ti", "Ti", "Ti", "Ti", "Ti", "Ti", "Ti", "Ge", "Ge", "Ge", "Ti", "Ti", "Ge", "Ge", "Ge", "Ti", "Ti", "Ti", "Ti", "Ti", "Ti", "Ti", "Ti", "Ge", "Ge", "Ge", "Ti", "Ti", "Ge", "Ge", "Ge", "Ti"], "cartesian_positions_angstrom": [[-5.921, 3.022, -14.658], [-4.783, 10.613, -14.641], [-3.691, 7.169, -14.651], [1.664, 3.629, -14.638], [-0.412, 8.199, -14.593], [-2.59, 2.209, -14.614], [-1.124, 5.065, -13.767], [-3.756, 4.526, -13.601], [1.307, 6.164, -13.487], [-0.265, 2.298, -13.239], [-6.201, 5.864, -13.211], [-3.59, 12.363, -13.116], [2.366, 8.718, -13.092], [-4.982, 8.448, -12.85], [-0.128, 10.016, -12.814], [-2.696, 9.616, -12.575], [-3.325, 6.353, -11.842], [1.222, 3.937, -11.794], [-0.163, 7.443, -11.772], [-2.482, 2.812, -11.806], [-5.379, 3.6, -11.812], [3.183, 6.475, -11.668], [-1.158, 4.926, -10.684], [-5.776, 6.056, -10.521], [-3.078, 11.399, -10.291], [2.047, 8.906, -10.264], [-2.305, 8.22, -10.053], [2.391, 5.048, -9.498], [-4.065, 3.125, -9.515], [-0.064, 8.54, -8.5], [4.095, 8.534, -8.462], [0.157, 4.381, -8.3], [-4.277, 8.468, -8.045], [-0.01, 10.743, -7.022], [-4.301, 6.237, -6.858], [-4.319, 10.826, -6.79], [0.002, 2.12, -7.028], [-0.026, 6.51, -6.839], [2.162, 6.486, -5.35], [-2.162, 2.162, -5.35], [-2.162, 6.486, -5.35], [-2.162, 10.809, -5.35], [-6.486, 6.486, -5.35], [2.162, 8.647, -3.822], [-2.162, 4.324, -3.822], [-2.162, 8.647, -3.822], [-6.486, 4.324, -3.822], [-6.486, 8.647, -3.822], [-4.324, 8.647, -2.293], [0.0, 0.0, -2.293], [0.0, 4.324, -2.293], [0.0, 8.647, -2.293], [-4.324, 4.324, -2.293], [-4.324, 10.809, -0.764], [0.0, 2.162, -0.764], [0.0, 6.486, -0.764], [0.0, 10.809, -0.764], [-4.324, 6.486, -0.764], [-2.162, 6.486, 0.764], [-2.162, 10.809, 0.764], [-6.486, 6.486, 0.764], [2.162, 6.486, 0.764], [-2.162, 2.162, 0.764], [-2.162, 8.647, 2.293], [-6.486, 4.324, 2.293], [-6.486, 8.647, 2.293], [2.162, 8.647, 2.293], [-2.162, 4.324, 2.293], [0.0, 4.324, 3.822], [0.0, 8.647, 3.822], [-4.324, 4.324, 3.822], [-4.324, 8.647, 3.822], [-8.647, 4.324, 3.822], [0.0, 6.486, 5.35], [0.0, 10.809, 5.35], [-4.324, 6.486, 5.35], [-4.324, 10.809, 5.35], [0.0, 2.162, 5.35], [-6.488, 6.363, 6.844], [2.154, 6.6, 6.863], [-2.172, 2.073, 6.873], [-2.156, 6.563, 6.9], [-2.157, 10.81, 6.954], [2.079, 4.293, 8.267], [1.94, 8.667, 8.466], [-1.923, 8.629, 8.492], [-6.25, 4.348, 8.493], [-2.078, 4.306, 8.392], [-0.0, 0.089, 9.31], [-4.26, 8.634, 9.411], [0.074, 4.158, 9.978], [-3.081, 4.499, 10.82], [-4.499, 10.859, 10.948], [0.255, 6.338, 11.535], [-0.519, 1.949, 11.605], [-5.006, 7.365, 11.718], [-1.151, 11.264, 12.185], [-2.912, 9.148, 12.796], [-1.258, 4.389, 12.99], [2.64, 5.672, 13.024], [-3.639, 12.441, 13.064], [-4.425, 4.991, 13.105], [-0.266, 9.363, 13.911], [-2.494, 6.444, 14.118], [2.528, 8.034, 14.138], [0.143, 6.791, 14.297], [-0.608, 1.986, 14.4], [-4.948, 7.79, 14.446], [1.021, 4.159, 14.483], [-6.595, 5.5, 14.558], [-3.022, 3.316, 14.775], [-3.927, 10.345, 14.815], [-1.45, 11.494, 15.126], [-2.134, 8.314, 15.808], [-8.51, 4.234, 15.944], [-4.289, 5.603, 15.935], [1.273, 9.286, 16.018], [-0.967, 4.787, 15.995], [2.235, 5.863, 16.042], [-7.082, 7.029, 16.786], [-1.028, 2.16, 17.034], [-4.665, 8.147, 17.029], [-6.176, 4.279, 17.345], [-3.504, 10.693, 17.393], [-3.487, 3.482, 17.394], [-0.839, 9.92, 17.46], [-2.365, 6.059, 17.75], [2.702, 7.706, 17.813], [0.077, 7.156, 17.964], [-0.689, 3.952, 18.885], [-6.014, 9.372, 18.893], [1.494, 9.978, 18.885], [-2.738, 8.58, 18.864], [-4.897, 5.957, 18.875], [-8.191, 4.872, 18.899], [-1.327, 11.376, 19.745], [-3.926, 10.861, 19.987], [-3.245, 3.862, 19.987], [-0.403, 8.61, 20.265], [-2.071, 6.406, 20.309], [2.261, 7.867, 20.382], [0.588, 5.635, 20.435], [-0.907, 1.756, 20.755], [-4.526, 7.755, 20.698], [-7.144, 7.226, 20.946]]}, "structure_relaxed_in_r2scan": {"lattice_angstrom": [[4.324, 8.647, 0.0], [-8.647, 4.324, 0.0], [1.248, 2.054, 36.496]], "species": ["Ti", "Ti", "Ti", "Ti", "Ti", "Ti", "Ti", "Ge", "Ge", "Ge", "Ti", "Ge", "Ti", "Ge", "Ge", "Ti", "Ti", "Ti", "Ti", "Ti", "Ti", "Ti", "Te", "Te", "Te", "Te", "Te", "Te", "Zn", "Zn", "Zn", "Zn", "Zn", "Te", "Te", "Te", "Te", "Te", "Zn", "Zn", "Zn", "Zn", "Zn", "Te", "Te", "Te", "Te", "Te", "Zn", "Zn", "Zn", "Zn", "Zn", "Te", "Te", "Te", "Te", "Te", "Zn", "Zn", "Zn", "Zn", "Zn", "Te", "Te", "Te", "Te", "Te", "Zn", "Zn", "Zn", "Zn", "Zn", "Te", "Te", "Te", "Te", "Te", "Zn", "Zn", "Zn", "Zn", "Zn", "Te", "Te", "Te", "Te", "Te", "Zn", "Zn", "Zn", "Zn", "Te", "Te", "Te", "Te", "Te", "Ti", "Ti", "Ti", "Ti", "Ti", "Zn", "Ge", "Ge", "Ti", "Ti", "Ti", "Ge", "Ge", "Ge", "Ge", "Ti", "Ti", "Ti", "Ti", "Ti", "Ti", "Ti", "Ti", "Ge", "Ge", "Ge", "Ti", "Ti", "Ge", "Ge", "Ge", "Ti", "Ti", "Ti", "Ti", "Ti", "Ti", "Ti", "Ti", "Ge", "Ge", "Ge", "Ti", "Ti", "Ge", "Ge", "Ge", "Ti"], "cartesian_positions_angstrom": [[-5.866, 3.051, -14.649], [-4.827, 10.596, -14.628], [-3.665, 7.193, -14.67], [1.668, 3.643, -14.627], [-0.408, 8.219, -14.632], [-2.568, 2.23, -14.604], [-1.118, 5.047, -13.817], [-3.727, 4.551, -13.604], [1.285, 6.181, -13.506], [-0.233, 2.265, -13.207], [-6.179, 5.866, -13.206], [-3.579, 12.334, -13.124], [2.37, 8.7, -13.084], [-4.964, 8.445, -12.858], [-0.116, 10.03, -12.834], [-2.67, 9.592, -12.512], [-3.355, 6.376, -11.824], [1.297, 3.966, -11.8], [-0.199, 7.523, -11.807], [-2.514, 2.821, -11.799], [-5.364, 3.62, -11.818], [3.162, 6.493, -11.658], [-1.118, 4.975, -10.804], [-5.783, 6.028, -10.48], [-3.048, 11.357, -10.281], [2.042, 8.942, -10.266], [-2.333, 8.182, -10.002], [2.384, 5.039, -9.481], [-4.012, 3.17, -9.5], [-0.065, 8.542, -8.525], [4.053, 8.507, -8.49], [0.174, 4.363, -8.283], [-4.294, 8.472, -8.018], [-0.012, 10.748, -7.03], [-4.309, 6.229, -6.839], [-4.316, 10.833, -6.779], [-0.002, 2.098, -7.027], [-0.034, 6.513, -6.849], [2.162, 6.486, -5.35], [-2.162, 2.162, -5.35], [-2.162, 6.486, -5.35], [-2.162, 10.809, -5.35], [-6.486, 6.486, -5.35], [2.162, 8.647, -3.822], [-2.162, 4.324, -3.822], [-2.162, 8.647, -3.822], [-6.486, 4.324, -3.822], [-6.486, 8.647, -3.822], [-4.324, 8.647, -2.293], [0.0, 0.0, -2.293], [0.0, 4.324, -2.293], [0.0, 8.647, -2.293], [-4.324, 4.324, -2.293], [-4.324, 10.809, -0.764], [0.0, 2.162, -0.764], [0.0, 6.486, -0.764], [0.0, 10.809, -0.764], [-4.324, 6.486, -0.764], [-2.162, 6.486, 0.764], [-2.162, 10.809, 0.764], [-6.486, 6.486, 0.764], [2.162, 6.486, 0.764], [-2.162, 2.162, 0.764], [-2.162, 8.647, 2.293], [-6.486, 4.324, 2.293], [-6.486, 8.647, 2.293], [2.162, 8.647, 2.293], [-2.162, 4.324, 2.293], [0.0, 4.324, 3.822], [0.0, 8.647, 3.822], [-4.324, 4.324, 3.822], [-4.324, 8.647, 3.822], [-8.647, 4.324, 3.822], [0.0, 6.486, 5.35], [0.0, 10.809, 5.35], [-4.324, 6.486, 5.35], [-4.324, 10.809, 5.35], [0.0, 2.162, 5.35], [-6.49, 6.352, 6.846], [2.157, 6.616, 6.867], [-2.168, 2.07, 6.881], [-2.154, 6.568, 6.898], [-2.164, 10.814, 6.952], [2.083, 4.29, 8.257], [1.938, 8.67, 8.476], [-1.911, 8.636, 8.468], [-6.254, 4.348, 8.494], [-2.084, 4.316, 8.401], [0.002, 0.108, 9.332], [-4.253, 8.633, 9.384], [0.084, 4.19, 9.975], [-3.092, 4.521, 10.811], [-4.496, 10.84, 10.951], [0.253, 6.35, 11.57], [-0.484, 1.979, 11.587], [-4.96, 7.305, 11.686], [-1.203, 11.296, 12.195], [-2.961, 9.15, 12.809], [-1.25, 4.347, 12.964], [2.667, 5.684, 13.026], [-3.705, 12.465, 13.058], [-4.365, 4.966, 13.107], [-0.3, 9.361, 13.912], [-2.471, 6.445, 14.108], [2.506, 8.067, 14.12], [0.162, 6.777, 14.351], [-0.581, 1.993, 14.38], [-4.962, 7.793, 14.421], [1.039, 4.148, 14.498], [-6.59, 5.512, 14.545], [-3.024, 3.289, 14.768], [-3.926, 10.368, 14.828], [-1.447, 11.494, 15.158], [-2.126, 8.355, 15.772], [-8.498, 4.224, 15.924], [-4.27, 5.592, 15.924], [1.257, 9.272, 16.025], [-0.97, 4.781, 16.018], [2.253, 5.873, 16.035], [-7.086, 7.032, 16.785], [-1.023, 2.146, 17.038], [-4.659, 8.137, 17.026], [-6.172, 4.291, 17.374], [-3.49, 10.699, 17.401], [-3.508, 3.48, 17.404], [-0.84, 9.926, 17.463], [-2.361, 6.058, 17.77], [2.706, 7.706, 17.825], [0.088, 7.137, 17.943], [-0.71, 3.888, 18.924], [-5.98, 9.357, 18.913], [1.501, 9.993, 18.901], [-2.738, 8.578, 18.868], [-4.864, 5.983, 18.872], [-8.226, 4.887, 18.897], [-1.326, 11.391, 19.718], [-3.927, 10.857, 19.995], [-3.24, 3.871, 20.003], [-0.401, 8.601, 20.282], [-2.07, 6.416, 20.339], [2.245, 7.85, 20.4], [0.588, 5.611, 20.425], [-0.911, 1.748, 20.792], [-4.523, 7.76, 20.724], [-7.134, 7.187, 20.988]]}}, {"contact_face": "(10-10)", "contact_strains_percent": [1.2, -5.8], "area_angstrom2": 112.2, "formula": "Ge36Te51Ti72Zn42", "electron_barrier_eV": 1.1, "hole_barrier_eV": 0.86, "interface_energy_J_per_m2": 1.0, "rough_electron_barriers_at_the_semiconductors_upper_and_lower_faces_from_the_field_in_its_middle_eV": [0.68, 1.53], "depth_of_the_deepest_atom_whose_bonding_differs_from_the_bulks_angstrom": 4.6, "k_mesh": [4, 2, 1], "largest_force_eV_per_angstrom": 0.086, "relaxation_settled": true, "thickest_mixed_layer_angstrom": 0.0, "contact_atoms": 108, "contact_atoms_over_3.6_angstrom_from_the_semiconductors": 78, "structure_from_the_learned_potential": {"lattice_angstrom": [[8.647, 0.0, 0.0], [0.0, 12.971, 0.0], [1.8, 6.279, 39.14]], "species": ["Ge", "Ge", "Ge", "Ti", "Ge", "Ti", "Ge", "Ti", "Ge", "Ti", "Ti", "Ti", "Ti", "Ti", "Ti", "Ti", "Ti", "Ti", "Ti", "Ti", "Ti", "Ti", "Ti", "Ti", "Te", "Te", "Te", "Te", "Te", "Te", "Te", "Te", "Zn", "Zn", "Zn", "Zn", "Zn", "Zn", "Te", "Te", "Te", "Te", "Te", "Te", "Zn", "Zn", "Zn", "Zn", "Zn", "Zn", "Te", "Te", "Te", "Te", "Te", "Te", "Zn", "Zn", "Zn", "Zn", "Zn", "Zn", "Te", "Te", "Te", "Te", "Te", "Te", "Zn", "Zn", "Zn", "Zn", "Zn", "Zn", "Te", "Te", "Te", "Te", "Te", "Te", "Zn", "Zn", "Zn", "Zn", "Zn", "Zn", "Te", "Te", "Te", "Te", "Te", "Te", "Zn", "Zn", "Zn", "Zn", "Zn", "Zn", "Te", "Te", "Te", "Te", "Te", "Te", "Zn", "Zn", "Zn", "Zn", "Zn", "Zn", "Te", "Te", "Te", "Te", "Te", "Te", "Te", "Ti", "Ti", "Ti", "Ti", "Ti", "Ti", "Ti", "Ti", "Ti", "Ti", "Ti", "Ti", "Ge", "Ge", "Ge", "Ge", "Ge", "Ge", "Ge", "Ge", "Ge", "Ge", "Ge", "Ge", "Ti", "Ti", "Ti", "Ti", "Ti", "Ti", "Ti", "Ti", "Ti", "Ti", "Ti", "Ti", "Ti", "Ti", "Ti", "Ge", "Ge", "Ge", "Ti", "Ti", "Ti", "Ge", "Ge", "Ge", "Ti", "Ti", "Ti", "Ti", "Ti", "Ti", "Ti", "Ti", "Ti", "Ti", "Ti", "Ti", "Ge", "Ge", "Ge", "Ge", "Ge", "Ge", "Ge", "Ge", "Ge", "Ge", "Ge", "Ge", "Ti", "Ti", "Ti", "Ti", "Ti", "Ti", "Ti", "Ti", "Ti", "Ti", "Ti", "Ti"], "cartesian_positions_angstrom": [[8.383, 9.553, -13.736], [5.308, 3.851, -13.748], [2.674, 5.239, -13.746], [7.767, 2.38, -13.739], [8.124, 12.48, -13.733], [4.91, 6.742, -13.705], [2.439, 8.187, -13.713], [0.182, 6.703, -13.703], [5.555, 0.847, -13.713], [3.081, 2.366, -13.695], [2.008, 11.02, -13.659], [5.899, 10.946, -13.62], [1.143, 0.633, -12.263], [6.82, 4.883, -12.045], [1.174, 4.152, -12.097], [6.952, 8.501, -11.969], [4.082, 12.758, -11.992], [3.819, 9.285, -11.887], [1.052, 8.904, -11.568], [5.482, 2.35, -11.577], [2.538, 6.695, -11.547], [8.258, 11.042, -11.548], [4.012, 4.523, -11.554], [6.855, 0.178, -11.412], [8.141, 2.483, -10.937], [5.123, 6.948, -10.878], [8.62, 6.412, -10.85], [2.886, 2.118, -10.83], [2.12, 11.414, -10.783], [5.713, 10.762, -10.707], [5.769, 4.039, -9.408], [2.465, 8.297, -9.319], [8.516, 9.39, -9.147], [5.443, 0.939, -9.108], [7.941, 12.878, -8.801], [3.245, 4.394, -8.428], [4.194, 8.782, -7.407], [0.879, 4.38, -7.799], [4.303, 2.157, -6.9], [4.36, 6.365, -6.762], [4.354, 11.189, -6.875], [-0.017, 2.049, -6.967], [-0.007, 6.654, -6.909], [8.592, 10.887, -6.968], [6.486, 10.809, -5.35], [6.486, 2.162, -5.35], [6.486, 6.486, -5.35], [2.162, 10.809, -5.35], [2.162, 2.162, -5.35], [2.162, 6.486, -5.35], [6.486, 12.971, -3.822], [6.486, 4.324, -3.822], [6.486, 8.647, -3.822], [2.162, 12.971, -3.822], [2.162, 4.324, -3.822], [2.162, 8.647, -3.822], [0.0, 8.647, -2.293], [0.0, 0.0, -2.293], [0.0, 4.324, -2.293], [4.324, 8.647, -2.293], [4.324, 0.0, -2.293], [4.324, 4.324, -2.293], [0.0, 10.809, -0.764], [0.0, 2.162, -0.764], [0.0, 6.486, -0.764], [4.324, 10.809, -0.764], [4.324, 2.162, -0.764], [4.324, 6.486, -0.764], [2.162, 6.486, 0.764], [2.162, 10.809, 0.764], [2.162, 2.162, 0.764], [6.486, 6.486, 0.764], [6.486, 10.809, 0.764], [6.486, 2.162, 0.764], [2.162, 8.647, 2.293], [2.162, 12.971, 2.293], [2.162, 4.324, 2.293], [6.486, 8.647, 2.293], [6.486, 12.971, 2.293], [6.486, 4.324, 2.293], [4.324, 4.324, 3.822], [4.324, 8.647, 3.822], [4.324, 0.0, 3.822], [8.647, 4.324, 3.822], [8.647, 8.647, 3.822], [8.647, 0.0, 3.822], [4.324, 6.486, 5.35], [4.324, 10.809, 5.35], [4.324, 2.162, 5.35], [8.647, 6.486, 5.35], [8.647, 10.809, 5.35], [8.647, 2.162, 5.35], [6.487, 2.192, 6.89], [6.483, 6.504, 6.872], [6.479, 10.854, 6.821], [2.169, 2.111, 6.821], [2.166, 6.462, 6.872], [2.16, 10.775, 6.89], [2.166, 4.247, 8.364], [6.476, 8.718, 8.365], [6.458, 12.961, 8.392], [2.19, 0.005, 8.393], [2.173, 8.594, 8.465], [6.471, 4.371, 8.466], [-0.001, 12.965, 9.877], [0.039, 4.113, 9.908], [8.6, 8.846, 9.908], [4.268, 4.23, 9.97], [4.37, 8.731, 9.972], [4.326, 12.967, 9.969], [0.702, 10.9, 11.365], [7.937, 2.054, 11.37], [4.317, 6.479, 11.403], [3.99, 2.049, 11.622], [4.657, 10.91, 11.621], [7.402, 7.653, 12.067], [1.245, 5.278, 12.073], [5.809, 2.565, 13.709], [2.842, 10.393, 13.71], [5.781, 6.104, 13.77], [2.868, 6.853, 13.774], [0.067, 1.736, 13.894], [8.583, 11.224, 13.891], [4.325, 12.964, 14.046], [5.75, 10.812, 14.174], [2.903, 2.145, 14.176], [0.006, 6.478, 14.227], [7.188, 8.676, 14.478], [1.463, 4.283, 14.484], [6.825, 0.216, 14.589], [1.823, 12.744, 14.587], [4.646, 8.441, 14.622], [7.552, 4.127, 14.627], [1.096, 8.833, 14.629], [4.003, 4.518, 14.629], [4.699, 1.905, 16.069], [3.955, 11.052, 16.068], [6.854, 6.677, 16.167], [1.797, 6.28, 16.17], [7.518, 10.616, 16.201], [1.133, 2.341, 16.204], [7.223, 2.159, 16.486], [1.431, 10.801, 16.485], [4.327, 6.479, 16.503], [0.001, 12.965, 16.546], [2.888, 8.656, 16.578], [5.765, 4.303, 16.581], [0.005, 8.177, 17.092], [2.921, 3.847, 17.092], [5.76, 12.51, 17.058], [5.732, 9.111, 17.09], [8.645, 4.783, 17.096], [2.894, 0.45, 17.053], [3.772, 10.825, 18.703], [6.652, 6.476, 18.76], [0.89, 2.149, 18.767], [4.223, 7.95, 18.754], [7.109, 3.622, 18.751], [1.349, 12.287, 18.73], [1.998, 6.484, 18.757], [4.88, 2.137, 18.704], [7.763, 10.819, 18.764], [1.539, 9.34, 18.746], [4.429, 5.009, 18.756], [7.303, 0.681, 18.734], [5.786, 12.498, 20.421], [0.008, 8.172, 20.422], [2.896, 3.853, 20.429], [5.756, 9.115, 20.427], [8.631, 4.784, 20.436], [2.873, 0.468, 20.418], [2.884, 8.646, 20.924], [5.771, 4.322, 20.937], [0.007, 12.969, 20.915], [1.448, 10.815, 20.964], [4.32, 6.48, 20.984], [7.212, 2.158, 20.977], [3.964, 11.032, 21.328], [6.836, 6.706, 21.357], [1.083, 2.38, 21.354], [7.58, 10.577, 21.352], [1.801, 6.258, 21.344], [4.69, 1.939, 21.328], [6.854, 0.219, 22.821], [1.076, 8.879, 22.812], [3.959, 4.546, 22.843], [4.682, 8.416, 22.833], [7.567, 4.096, 22.856], [1.818, 12.747, 22.823], [4.338, 12.98, 23.176], [7.204, 8.634, 23.192], [1.44, 4.319, 23.18], [5.769, 10.806, 23.218], [-0.001, 6.484, 23.223], [2.892, 2.161, 23.24], [2.909, 10.341, 23.735], [5.768, 6.012, 23.772], [0.025, 1.676, 23.738], [8.647, 11.291, 23.738], [2.846, 6.952, 23.736], [5.75, 2.629, 23.733]]}, "structure_relaxed_in_r2scan": {"lattice_angstrom": [[8.647, 0.0, 0.0], [0.0, 12.971, 0.0], [1.794, 6.278, 39.119]], "species": ["Ge", "Ge", "Ge", "Ti", "Ge", "Ti", "Ge", "Ti", "Ge", "Ti", "Ti", "Ti", "Ti", "Ti", "Ti", "Ti", "Ti", "Ti", "Ti", "Ti", "Ti", "Ti", "Ti", "Ti", "Te", "Te", "Te", "Te", "Te", "Te", "Te", "Te", "Zn", "Zn", "Zn", "Zn", "Zn", "Zn", "Te", "Te", "Te", "Te", "Te", "Te", "Zn", "Zn", "Zn", "Zn", "Zn", "Zn", "Te", "Te", "Te", "Te", "Te", "Te", "Zn", "Zn", "Zn", "Zn", "Zn", "Zn", "Te", "Te", "Te", "Te", "Te", "Te", "Zn", "Zn", "Zn", "Zn", "Zn", "Zn", "Te", "Te", "Te", "Te", "Te", "Te", "Zn", "Zn", "Zn", "Zn", "Zn", "Zn", "Te", "Te", "Te", "Te", "Te", "Te", "Zn", "Zn", "Zn", "Zn", "Zn", "Zn", "Te", "Te", "Te", "Te", "Te", "Te", "Zn", "Zn", "Zn", "Zn", "Zn", "Zn", "Te", "Te", "Te", "Te", "Te", "Te", "Te", "Ti", "Ti", "Ti", "Ti", "Ti", "Ti", "Ti", "Ti", "Ti", "Ti", "Ti", "Ti", "Ge", "Ge", "Ge", "Ge", "Ge", "Ge", "Ge", "Ge", "Ge", "Ge", "Ge", "Ge", "Ti", "Ti", "Ti", "Ti", "Ti", "Ti", "Ti", "Ti", "Ti", "Ti", "Ti", "Ti", "Ti", "Ti", "Ti", "Ge", "Ge", "Ge", "Ti", "Ti", "Ti", "Ge", "Ge", "Ge", "Ti", "Ti", "Ti", "Ti", "Ti", "Ti", "Ti", "Ti", "Ti", "Ti", "Ti", "Ti", "Ge", "Ge", "Ge", "Ge", "Ge", "Ge", "Ge", "Ge", "Ge", "Ge", "Ge", "Ge", "Ti", "Ti", "Ti", "Ti", "Ti", "Ti", "Ti", "Ti", "Ti", "Ti", "Ti", "Ti"], "cartesian_positions_angstrom": [[8.372, 9.55, -13.718], [5.307, 3.855, -13.731], [2.681, 5.234, -13.728], [7.743, 2.375, -13.735], [8.118, 12.472, -13.721], [4.886, 6.744, -13.719], [2.444, 8.182, -13.696], [0.2, 6.694, -13.716], [5.553, 0.852, -13.705], [3.1, 2.362, -13.708], [1.981, 11.031, -13.677], [5.92, 10.942, -13.658], [1.128, 0.62, -12.251], [6.825, 4.874, -12.021], [1.179, 4.151, -12.082], [6.976, 8.506, -11.898], [4.075, 12.728, -12.015], [3.793, 9.274, -11.836], [1.042, 8.894, -11.55], [5.491, 2.344, -11.546], [2.556, 6.674, -11.511], [8.247, 11.038, -11.506], [3.998, 4.516, -11.506], [6.843, 0.179, -11.402], [8.145, 2.479, -10.944], [5.135, 6.933, -10.895], [8.636, 6.396, -10.861], [2.886, 2.091, -10.847], [2.121, 11.395, -10.795], [5.693, 10.772, -10.734], [5.758, 4.032, -9.389], [2.498, 8.292, -9.32], [8.527, 9.351, -9.125], [5.49, 0.953, -9.1], [7.927, 12.841, -8.839], [3.208, 4.426, -8.494], [4.21, 8.774, -7.375], [0.883, 4.381, -7.79], [4.298, 2.148, -6.902], [4.357, 6.352, -6.756], [4.354, 11.188, -6.872], [-0.007, 2.05, -6.967], [-0.016, 6.666, -6.915], [8.602, 10.9, -6.976], [6.486, 10.809, -5.35], [6.486, 2.162, -5.35], [6.486, 6.486, -5.35], [2.162, 10.809, -5.35], [2.162, 2.162, -5.35], [2.162, 6.486, -5.35], [6.486, 12.971, -3.822], [6.486, 4.324, -3.822], [6.486, 8.647, -3.822], [2.162, 12.971, -3.822], [2.162, 4.324, -3.822], [2.162, 8.647, -3.822], [0.0, 8.647, -2.293], [0.0, 0.0, -2.293], [0.0, 4.324, -2.293], [4.324, 8.647, -2.293], [4.324, 0.0, -2.293], [4.324, 4.324, -2.293], [0.0, 10.809, -0.764], [0.0, 2.162, -0.764], [0.0, 6.486, -0.764], [4.324, 10.809, -0.764], [4.324, 2.162, -0.764], [4.324, 6.486, -0.764], [2.162, 6.486, 0.764], [2.162, 10.809, 0.764], [2.162, 2.162, 0.764], [6.486, 6.486, 0.764], [6.486, 10.809, 0.764], [6.486, 2.162, 0.764], [2.162, 8.647, 2.293], [2.162, 12.971, 2.293], [2.162, 4.324, 2.293], [6.486, 8.647, 2.293], [6.486, 12.971, 2.293], [6.486, 4.324, 2.293], [4.324, 4.324, 3.822], [4.324, 8.647, 3.822], [4.324, 0.0, 3.822], [8.647, 4.324, 3.822], [8.647, 8.647, 3.822], [8.647, 0.0, 3.822], [4.324, 6.486, 5.35], [4.324, 10.809, 5.35], [4.324, 2.162, 5.35], [8.647, 6.486, 5.35], [8.647, 10.809, 5.35], [8.647, 2.162, 5.35], [6.488, 2.197, 6.896], [6.481, 6.498, 6.874], [6.475, 10.855, 6.82], [2.172, 2.112, 6.82], [2.166, 6.469, 6.874], [2.159, 10.772, 6.896], [2.171, 4.248, 8.361], [6.472, 8.719, 8.36], [6.465, 12.96, 8.388], [2.18, 0.008, 8.39], [2.162, 8.594, 8.472], [6.48, 4.373, 8.473], [-0.002, 12.968, 9.906], [0.06, 4.113, 9.921], [8.582, 8.851, 9.92], [4.273, 4.26, 9.969], [4.369, 8.707, 9.968], [4.323, 12.969, 9.952], [0.695, 10.89, 11.368], [7.944, 2.075, 11.37], [4.322, 6.484, 11.418], [4.005, 2.053, 11.62], [4.638, 10.912, 11.62], [7.397, 7.587, 12.053], [1.251, 5.368, 12.056], [5.794, 2.569, 13.74], [2.852, 10.393, 13.74], [5.806, 6.107, 13.796], [2.84, 6.854, 13.795], [0.077, 1.713, 13.894], [8.569, 11.247, 13.893], [4.323, 12.965, 14.1], [5.753, 10.808, 14.151], [2.894, 2.153, 14.153], [-0.0, 6.48, 14.236], [7.188, 8.676, 14.452], [1.458, 4.281, 14.454], [6.821, 0.23, 14.615], [1.824, 12.731, 14.613], [4.647, 8.442, 14.646], [7.559, 4.128, 14.638], [1.088, 8.832, 14.635], [3.999, 4.519, 14.646], [4.694, 1.917, 16.099], [3.955, 11.042, 16.1], [6.852, 6.685, 16.177], [1.796, 6.275, 16.176], [7.526, 10.612, 16.202], [1.12, 2.348, 16.203], [7.214, 2.164, 16.51], [1.432, 10.798, 16.507], [4.324, 6.481, 16.521], [-0.001, 12.966, 16.564], [2.881, 8.65, 16.588], [5.765, 4.31, 16.588], [0.001, 8.178, 17.09], [2.913, 3.83, 17.086], [5.766, 12.5, 17.038], [5.734, 9.128, 17.085], [8.647, 4.785, 17.093], [2.881, 0.46, 17.034], [3.752, 10.821, 18.715], [6.632, 6.48, 18.757], [0.872, 2.156, 18.758], [4.239, 7.96, 18.762], [7.117, 3.636, 18.758], [1.367, 12.292, 18.737], [2.012, 6.48, 18.756], [4.896, 2.142, 18.715], [7.775, 10.808, 18.758], [1.528, 9.327, 18.756], [4.408, 5.001, 18.761], [7.281, 0.672, 18.74], [5.78, 12.485, 20.44], [0.009, 8.162, 20.444], [2.89, 3.848, 20.453], [5.751, 9.125, 20.455], [8.629, 4.797, 20.451], [2.875, 0.477, 20.434], [2.881, 8.644, 20.919], [5.764, 4.321, 20.925], [0.004, 12.968, 20.904], [1.446, 10.812, 20.966], [4.318, 6.477, 20.982], [7.206, 2.157, 20.972], [3.957, 11.028, 21.327], [6.83, 6.704, 21.348], [1.075, 2.376, 21.343], [7.583, 10.581, 21.344], [1.803, 6.262, 21.344], [4.688, 1.943, 21.328], [6.853, 0.217, 22.813], [1.077, 8.876, 22.814], [3.958, 4.54, 22.84], [4.679, 8.416, 22.83], [7.562, 4.096, 22.842], [1.812, 12.752, 22.816], [4.335, 12.979, 23.178], [7.204, 8.637, 23.192], [1.434, 4.314, 23.177], [5.77, 10.809, 23.216], [-0.008, 6.48, 23.221], [2.883, 2.158, 23.243], [2.903, 10.336, 23.737], [5.764, 6.008, 23.756], [0.015, 1.673, 23.731], [8.648, 11.29, 23.734], [2.853, 6.952, 23.742], [5.748, 2.63, 23.729]]}}, {"contact_face": "(11-21)", "contact_strains_percent": [-4.8, -6.5], "area_angstrom2": 74.8, "formula": "Ge24Te36Ti48Zn30", "electron_barrier_eV": 1.41, "hole_barrier_eV": 0.54, "interface_energy_J_per_m2": 0.77, "k_mesh": [4, 4, 1], "largest_force_eV_per_angstrom": 0.107, "relaxation_settled": true, "thickest_mixed_layer_angstrom": 0.0, "contact_atoms": 72, "contact_atoms_over_3.6_angstrom_from_the_semiconductors": 46, "structure_from_the_learned_potential": {"lattice_angstrom": [[8.647, 0.0, 0.0], [0.0, 8.647, 0.0], [-3.315, 1.198, 40.64]], "species": ["Ti", "Ti", "Ti", "Ti", "Ti", "Ti", "Ti", "Ge", "Ge", "Ge", "Ti", "Ti", "Ge", "Ge", "Ge", "Ti", "Ti", "Ti", "Ti", "Ti", "Ti", "Ti", "Ti", "Te", "Te", "Te", "Te", "Zn", "Zn", "Zn", "Te", "Te", "Te", "Te", "Zn", "Zn", "Zn", "Zn", "Te", "Te", "Te", "Te", "Zn", "Zn", "Zn", "Zn", "Te", "Te", "Te", "Te", "Zn", "Zn", "Zn", "Zn", "Te", "Te", "Te", "Te", "Zn", "Zn", "Zn", "Zn", "Te", "Te", "Te", "Te", "Zn", "Zn", "Zn", "Zn", "Te", "Te", "Te", "Te", "Zn", "Zn", "Zn", "Zn", "Te", "Te", "Te", "Te", "Zn", "Zn", "Zn", "Te", "Te", "Te", "Te", "Ti", "Ti", "Ti", "Ti", "Ti", "Ti", "Ti", "Ti", "Ge", "Ge", "Ge", "Ti", "Ti", "Ge", "Ge", "Ge", "Ti", "Ti", "Ti", "Ti", "Ti", "Ti", "Ti", "Ti", "Ge", "Ge", "Ge", "Ti", "Ti", "Ge", "Ge", "Ge", "Ti", "Ti", "Ti", "Ti", "Ti", "Ti", "Ti", "Ti", "Ge", "Ge", "Ge", "Ti", "Ti", "Ge", "Ge", "Ge", "Ti"], "cartesian_positions_angstrom": [[7.539, 7.227, -17.957], [0.943, 5.19, -17.948], [1.734, 2.324, -17.885], [4.657, 8.04, -17.882], [7.546, 3.137, -17.843], [5.486, 5.185, -17.838], [4.682, 2.325, -17.21], [6.553, 0.741, -16.785], [3.11, 4.203, -16.758], [2.849, 0.537, -16.365], [3.25, 6.671, -16.189], [0.35, 0.911, -16.183], [0.687, 6.994, -16.149], [0.516, 3.431, -15.88], [5.764, 6.802, -15.88], [7.564, 5.212, -15.431], [6.795, 2.45, -14.919], [4.805, 4.413, -14.849], [4.757, 0.336, -14.797], [2.642, 2.436, -14.69], [1.848, 5.185, -14.56], [7.519, 8.115, -14.55], [1.805, 8.122, -14.06], [0.218, 1.516, -13.278], [3.98, 6.626, -13.25], [4.864, 2.332, -12.88], [8.466, 6.138, -12.844], [2.195, 3.628, -12.314], [2.048, 6.561, -11.142], [6.278, 2.173, -10.488], [2.149, 0.223, -10.061], [6.491, 8.395, -10.006], [6.501, 4.591, -9.946], [2.181, 4.337, -9.814], [4.304, 8.61, -8.498], [0.008, 8.642, -8.483], [8.555, 4.331, -8.34], [4.446, 4.336, -8.333], [4.313, 6.512, -6.86], [4.325, 2.128, -6.894], [0.014, 6.516, -6.865], [-0.004, 2.14, -6.886], [6.486, 2.162, -5.35], [6.486, 6.486, -5.35], [2.162, 2.162, -5.35], [2.162, 6.486, -5.35], [6.486, 4.324, -3.822], [6.486, 8.647, -3.822], [2.162, 4.324, -3.822], [2.162, 8.647, -3.822], [0.0, 0.0, -2.293], [0.0, 4.324, -2.293], [4.324, 0.0, -2.293], [4.324, 4.324, -2.293], [0.0, 2.162, -0.764], [0.0, 6.486, -0.764], [4.324, 2.162, -0.764], [4.324, 6.486, -0.764], [2.162, 6.486, 0.764], [2.162, 2.162, 0.764], [6.486, 6.486, 0.764], [6.486, 2.162, 0.764], [2.162, 8.647, 2.293], [2.162, 4.324, 2.293], [6.486, 8.647, 2.293], [6.486, 4.324, 2.293], [4.324, 4.324, 3.822], [4.324, 0.0, 3.822], [8.647, 4.324, 3.822], [8.647, 0.0, 3.822], [4.324, 6.486, 5.35], [4.324, 2.162, 5.35], [8.647, 6.486, 5.35], [8.647, 2.162, 5.35], [6.476, 2.171, 6.925], [6.494, 6.511, 6.932], [2.172, 2.253, 6.84], [2.16, 6.344, 6.841], [2.452, 4.298, 8.445], [2.107, 8.618, 8.314], [6.206, 0.026, 8.49], [6.306, 4.342, 8.46], [0.051, 4.047, 9.052], [8.499, 0.069, 9.586], [2.785, 8.542, 10.816], [0.223, 2.426, 11.314], [4.088, 6.03, 11.334], [8.414, 6.895, 11.715], [4.862, 2.002, 11.766], [6.9, 0.424, 12.552], [1.208, 0.396, 13.032], [6.908, 3.367, 13.052], [3.956, 8.238, 13.201], [6.034, 6.141, 13.276], [2.002, 6.106, 13.317], [3.944, 4.099, 13.37], [1.178, 3.341, 13.933], [8.227, 5.133, 14.354], [2.953, 1.732, 14.356], [8.046, 1.562, 14.625], [8.362, 7.646, 14.666], [5.476, 1.892, 14.672], [5.85, 8.038, 14.866], [2.176, 7.785, 15.25], [5.634, 4.341, 15.267], [4.05, 6.208, 15.703], [1.189, 5.41, 16.329], [3.244, 3.345, 16.327], [4.054, 0.516, 16.374], [6.995, 6.231, 16.371], [1.196, 1.309, 16.435], [7.805, 3.359, 16.44], [7.022, 0.538, 16.998], [0.209, 7.608, 17.453], [5.445, 2.374, 17.454], [5.216, 7.383, 17.85], [5.546, 4.85, 17.973], [2.683, 7.708, 17.97], [3.019, 5.18, 18.081], [2.787, 1.536, 18.46], [8.02, 4.955, 18.461], [1.215, 3.379, 18.924], [7.011, 2.592, 19.522], [0.424, 0.529, 19.523], [1.22, 6.358, 19.564], [4.196, 3.383, 19.565], [7.05, 7.157, 19.603], [4.989, 0.566, 19.606], [4.199, 6.363, 20.206], [6.044, 4.793, 20.668], [2.623, 8.204, 20.67], [2.398, 4.559, 21.043], [2.73, 2.031, 21.154], [8.519, 4.9, 21.162], [0.198, 2.367, 21.271], [8.621, 7.372, 21.673], [5.206, 2.136, 21.673], [7.044, 0.561, 22.132]]}, "structure_relaxed_in_r2scan": {"lattice_angstrom": [[8.647, 0.0, 0.0], [0.0, 8.647, 0.0], [-3.282, 1.217, 40.643]], "species": ["Ti", "Ti", "Ti", "Ti", "Ti", "Ti", "Ti", "Ge", "Ge", "Ge", "Ti", "Ti", "Ge", "Ge", "Ge", "Ti", "Ti", "Ti", "Ti", "Ti", "Ti", "Ti", "Ti", "Te", "Te", "Te", "Te", "Zn", "Zn", "Zn", "Te", "Te", "Te", "Te", "Zn", "Zn", "Zn", "Zn", "Te", "Te", "Te", "Te", "Zn", "Zn", "Zn", "Zn", "Te", "Te", "Te", "Te", "Zn", "Zn", "Zn", "Zn", "Te", "Te", "Te", "Te", "Zn", "Zn", "Zn", "Zn", "Te", "Te", "Te", "Te", "Zn", "Zn", "Zn", "Zn", "Te", "Te", "Te", "Te", "Zn", "Zn", "Zn", "Zn", "Te", "Te", "Te", "Te", "Zn", "Zn", "Zn", "Te", "Te", "Te", "Te", "Ti", "Ti", "Ti", "Ti", "Ti", "Ti", "Ti", "Ti", "Ge", "Ge", "Ge", "Ti", "Ti", "Ge", "Ge", "Ge", "Ti", "Ti", "Ti", "Ti", "Ti", "Ti", "Ti", "Ti", "Ge", "Ge", "Ge", "Ti", "Ti", "Ge", "Ge", "Ge", "Ti", "Ti", "Ti", "Ti", "Ti", "Ti", "Ti", "Ti", "Ge", "Ge", "Ge", "Ti", "Ti", "Ge", "Ge", "Ge", "Ti"], "cartesian_positions_angstrom": [[7.51, 7.226, -17.966], [0.927, 5.18, -17.962], [1.711, 2.318, -17.882], [4.641, 8.027, -17.87], [7.511, 3.102, -17.888], [5.447, 5.159, -17.86], [4.668, 2.327, -17.214], [6.543, 0.748, -16.784], [3.105, 4.204, -16.774], [2.841, 0.534, -16.398], [3.208, 6.669, -16.213], [0.341, 0.882, -16.206], [0.652, 6.982, -16.174], [0.451, 3.418, -15.906], [5.745, 6.753, -15.891], [7.573, 5.235, -15.279], [6.757, 2.466, -14.914], [4.742, 4.425, -14.814], [4.737, 0.325, -14.823], [2.648, 2.421, -14.737], [1.796, 5.163, -14.614], [7.491, 8.098, -14.562], [1.823, 8.174, -14.083], [0.222, 1.554, -13.276], [3.964, 6.654, -13.24], [4.86, 2.28, -12.863], [8.541, 6.203, -12.801], [2.379, 3.693, -12.41], [2.07, 6.596, -11.069], [6.296, 2.157, -10.473], [2.161, 0.263, -10.032], [6.501, 8.376, -9.996], [6.508, 4.586, -9.957], [2.205, 4.307, -9.877], [4.318, 8.612, -8.482], [0.014, 8.636, -8.471], [8.556, 4.326, -8.352], [4.449, 4.333, -8.341], [4.313, 6.505, -6.863], [4.327, 2.13, -6.891], [0.021, 6.506, -6.87], [-0.0, 2.141, -6.888], [6.486, 2.162, -5.35], [6.486, 6.486, -5.35], [2.162, 2.162, -5.35], [2.162, 6.486, -5.35], [6.486, 4.324, -3.822], [6.486, 8.647, -3.822], [2.162, 4.324, -3.822], [2.162, 8.647, -3.822], [0.0, 0.0, -2.293], [0.0, 4.324, -2.293], [4.324, 0.0, -2.293], [4.324, 4.324, -2.293], [0.0, 2.162, -0.764], [0.0, 6.486, -0.764], [4.324, 2.162, -0.764], [4.324, 6.486, -0.764], [2.162, 6.486, 0.764], [2.162, 2.162, 0.764], [6.486, 6.486, 0.764], [6.486, 2.162, 0.764], [2.162, 8.647, 2.293], [2.162, 4.324, 2.293], [6.486, 8.647, 2.293], [6.486, 4.324, 2.293], [4.324, 4.324, 3.822], [4.324, 0.0, 3.822], [8.647, 4.324, 3.822], [8.647, 0.0, 3.822], [4.324, 6.486, 5.35], [4.324, 2.162, 5.35], [8.647, 6.486, 5.35], [8.647, 2.162, 5.35], [6.479, 2.168, 6.922], [6.494, 6.5, 6.928], [2.167, 2.252, 6.845], [2.158, 6.352, 6.845], [2.44, 4.299, 8.447], [2.138, 8.607, 8.373], [6.177, 0.023, 8.474], [6.275, 4.335, 8.462], [0.031, 4.056, 9.028], [8.476, 0.065, 9.524], [2.716, 8.382, 10.908], [0.179, 2.36, 11.274], [4.146, 6.009, 11.315], [8.377, 6.908, 11.711], [4.812, 1.994, 11.769], [6.839, 0.398, 12.57], [1.228, 0.442, 13.078], [6.927, 3.383, 13.049], [3.974, 8.204, 13.237], [6.053, 6.15, 13.308], [1.979, 6.158, 13.276], [3.922, 4.138, 13.371], [1.162, 3.325, 13.798], [8.276, 5.143, 14.364], [2.971, 1.779, 14.38], [8.056, 1.584, 14.637], [8.361, 7.677, 14.688], [5.504, 1.888, 14.694], [5.852, 8.037, 14.897], [2.175, 7.778, 15.255], [5.627, 4.338, 15.263], [4.05, 6.213, 15.701], [1.22, 5.435, 16.339], [3.279, 3.366, 16.367], [4.062, 0.522, 16.366], [7.004, 6.236, 16.352], [1.2, 1.31, 16.441], [7.802, 3.37, 16.439], [7.037, 0.551, 16.987], [0.218, 7.62, 17.465], [5.465, 2.379, 17.474], [5.234, 7.396, 17.853], [5.552, 4.859, 17.969], [2.695, 7.71, 17.971], [3.024, 5.187, 18.097], [2.791, 1.54, 18.455], [8.029, 4.96, 18.449], [1.23, 3.393, 18.909], [7.029, 2.605, 19.522], [0.439, 0.541, 19.516], [1.227, 6.367, 19.561], [4.201, 3.394, 19.562], [7.054, 7.156, 19.609], [4.99, 0.567, 19.603], [4.2, 6.363, 20.217], [6.054, 4.804, 20.67], [2.633, 8.212, 20.675], [2.405, 4.568, 21.028], [2.738, 2.041, 21.156], [8.531, 4.902, 21.153], [0.201, 2.364, 21.272], [8.624, 7.379, 21.658], [5.218, 2.131, 21.651], [7.053, 0.566, 22.14]]}}], "notes_on_the_results": {"notes": ["in cells 1, 2 and 3 the two interfaces together are rich in the semiconductor's anions, as the search could choose among a face's endings and add atoms; a real contact with fewer to draw on could have another barrier", "the search could add or remove atoms at the chemical potentials given, as if from a reservoir, and the interface energy includes what that gained; had the two crystals been their only source, with pure elements left over, the same cells would give 1.62 J/m², or less if those elements reacted in turn", "the calculated gap is 0.2 to 0.4 eV narrower than the measured one"]}, "run_times": ["structure search with the learned potential PET-MAD, 3 runs (138 to 201 atoms): 740 to 1,157 s each on 16 vCPUs (AMD EPYC).", "r²SCAN relaxation in our DFT code, 2 runs (138 to 145 atoms): 211 to 232 s each on 16 vCPUs (AMD EPYC).", "r²SCAN single point in our DFT code (145 atoms): 722 s on 60 vCPUs (Intel Xeon).", "r²SCAN relaxation in our DFT code (201 atoms): 276 s on 60 vCPUs (Intel Xeon).", "r²SCAN single point in our DFT code, 2 runs (138 to 201 atoms): 141 to 220 s each on 60 vCPUs (Intel Xeon)."]}